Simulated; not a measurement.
{"formula": "DyRu2Si2", "space_group": "I4/mmm", "property": "Mössbauer parameters", "of": {"nucleus": "99Ru"}, "method": {"name": "r²SCAN", "program": "our DFT code", "known_error": "In our tests its isomer shifts missed 11 measured ones by 0.06 mm/s on average, of a range of 1.9."}, "notes": ["The parameters are for atoms at rest. Velocities are for the γ ray of 89.4 keV. The coupling is eQVzz, for the excited level's tabulated quadrupole moment Q of +231 mb (Stone, IAEA, INDC(NDS)-0833, 2021).", "The isomer shift is against Ru metal, from the density at the nucleus by a straight line that is fitted to the measured shifts of 11 sites. Four of those are complex ions, which we calculated in salts of our own choice. We haven't compared this nucleus's calculated couplings with measured ones. Any hyperfine field from the 4f moments of Dy is left out.", "The remaining notes are on the crystal's structure and ground state.", "Dy is calculated as trivalent, with its 4f electrons held in the core, so their moment and levels are left out. Its PAW file is pslibrary's, regenerated with an added f projector that was set by agreement with VASP."], "structure": {"cell": {"a": 4.162, "c": 9.508}, "sites": [["Dy", "2a", 0, 0, 0], ["Ru", "4d", 0, 0.5, 0.25], ["Si", "4e", 0, 0, 0.3675]], "relaxed_in": "r²SCAN", "starting_structure": "a measured one from the Crystallography Open Database"}, "values": {"sites": {"Ru": {"isomer_shift_mm_per_s": -0.28, "quadrupole_coupling_mm_per_s": 0.48, "Vzz_1e21_V_per_m2": 6.14, "asymmetry": 0, "Vzz_axis": "along c"}}}, "ground_state": {"method": "r²SCAN", "program": "our DFT code", "energy_above_hull_meV_per_atom": 0, "magnetic_order_without_4f_moments": "none"}, "notes_on_the_results": {"notes": ["By Löwdin's projections, Ru's d orbitals hold 7.56 electrons, and dxy + dx²−y² − (dxz + dyz)/2 − dz² is −0.17, with z along the axis of Vzz. These counts move charge from anions to cations, so they compare only between sites with like neighbours, and to about 0.03 electron. A positive imbalance makes Vzz more positive, but uneven p orbitals, which aren't counted, often outweigh it."]}, "run_times": {"this_property": ["Our DFT code, r²SCAN single point with electric field gradients, 2 runs (5 atoms): 12 s (2,304 k-points) and 19 s (4,800 k-points) on 4 vCPUs (AMD EPYC).", "Our DFT code, r²SCAN single point (5 atoms, 1,152 k-points): 10 s on 4 vCPUs (AMD EPYC).", "Together these used 2.7 vCPU-minutes."]}}